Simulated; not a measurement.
{"formula": "Sc4Rh2InGa", "space_group": "R-3m", "property": "relaxed structure and formation energy", "method": {"name": "r²SCAN", "program": "dft", "known_error": "On alloys and other crystals with few anions or none in our tests, it missed measured formation enthalpies by 0.05 eV per atom and volumes by 1.5% on average. Its competing phases and elements may have used any of our builds. Put on one zero, their energies agreed within 0.13 meV per atom in nine of ten, but about one magnetic run in fifty ended in another state."}, "notes": ["A learned potential took the relaxation's first steps, and DFT finished it. No distortion of lower symmetry was looked for, except any that an order of spins or orbitals brings, so the crystal may be unstable against one.", "The hull is built from a list of measured and predicted phases of these elements, in the same method. Most of those were relaxed by a learned potential and then loosely by DFT, which in a few left the potential's cell as it was.", "In our tests the cohesive energies of 22 transition metals missed by 0.4 eV per atom on average, and a compound carries its elements' errors in proportion.", "The states at the Fermi level are averaged over about 0.1 eV.", "A label such as Sc1 counts that element's sites, in the structure's order.", "The formation energy is relative to hcp Sc (ferromagnetic in r²SCAN, unlike the real metal; the moments lower that metal by about 40 meV per Sc atom), fcc Rh, tetragonal In and α-Ga.", "Our list of phases has no other structure of this formula, so none was compared."], "values": {"formation_energy_eV_per_atom": -0.751, "energy_above_hull_meV_per_atom": 102, "cohesive_energy_eV_per_atom": 4.78, "band_gap_eV": 0.0, "states_at_fermi_level_per_eV_per_atom": 0.53, "unenhanced_sommerfeld_coefficient_mJ_per_K2_per_mol_of_atoms": 1.24, "density_g_per_cm3": 6.4, "volume_Å3_per_atom": 18.51, "magnetic_order": "none", "dimensions_of_bonding": 3, "is_polar": false, "nearest_neighbours_Å": {"Sc–Ga": 2.8, "Sc–Rh": 2.84, "Sc–In": 2.92}, "neighbours": {"Sc1": "4 Rh (1 at 2.84 and 3 at 2.92 Å), 3 Ga at 2.86 Å, 1 In at 2.97 Å and 6 Sc (3 at 3.24 and 3 at 3.33 Å)", "Sc2": "1 Ga at 2.80 Å, 4 Rh (3 at 2.85 and 1 at 2.94 Å), 3 In at 2.92 Å and 6 Sc (3 at 3.33 and 3 at 3.44 Å)", "Rh": "8 Sc at 2.84 to 2.94 Å, 3 In at 3.32 Å and 3 Ga at 3.35 Å", "In": "8 Sc (6 at 2.92 and 2 at 2.97 Å) and 6 Rh at 3.32 Å", "Ga": "8 Sc (2 at 2.80 and 6 at 2.86 Å) and 6 Rh at 3.35 Å"}, "lowest_mixture_of_other_formulas": [{"formula": "ScRh", "space_group": "Pm-3m", "share_of_atoms": 0.389, "formation_energy_eV_per_atom": -1.075, "structure_is_from": "the Materials Project"}, {"formula": "Sc11Rh4In9", "space_group": "Cmmm", "share_of_atoms": 0.333, "formation_energy_eV_per_atom": -0.753, "structure_is_from": "Alexandria"}, {"formula": "ScGa", "space_group": "Cmcm", "share_of_atoms": 0.139, "formation_energy_eV_per_atom": -0.683, "structure_is_from": "the Materials Project"}, {"formula": "Sc3Ga2", "space_group": "I4/mcm", "share_of_atoms": 0.139, "formation_energy_eV_per_atom": -0.643, "structure_is_from": "the Materials Project"}], "energy_above_that_mixture_meV_per_atom": 102}, "structure": {"cell": {"a": 4.711, "c": 23.104}, "sites": [["Sc", "6c", 0, 0, 0.1284], ["Sc", "6c", 0, 0, 0.3787], ["Rh", "6c", 0, 0, 0.2513], ["In", "3a", 0, 0, 0], ["Ga", "3b", 0, 0, 0.5]], "relaxed_in": "r²SCAN", "before_relaxation": {"source": "a calculated one from the Alexandria database", "space_group": "R-3m", "cell": {"a": 4.732, "c": 23.227}, "sites": [["Sc", "6c", 0, 0, 0.1283], ["Sc", "6c", 0, 0, 0.3788], ["Rh", "6c", 0, 0, 0.251], ["In", "3a", 0, 0, 0], ["Ga", "3b", 0, 0, 0.5]]}}, "notes_on_the_results": {"notes": ["No lower state came from starting with parallel or opposed spins."]}, "run_times": {"relaxation_and_ground_state": ["The learned potential PET-MAD, first guess at the structure, which DFT may not use (8 atoms): 9 s on 4 vCPUs (Intel Xeon).", "r²SCAN single point, 9 runs: from 10 s (8 atoms, 256 k-points, light settings) to 46 s (16 atoms, 128 k-points, spin-polarised, light settings) on 4 vCPUs (Intel Xeon), summing to 3.5 min.", "r²SCAN single point, 2 runs (16 atoms, 128 k-points, spin-polarised, light settings): 11 to 13 s each on 16 vCPUs (AMD EPYC).", "r²SCAN relaxation (8 atoms, 256 k-points, 5 steps): 22 s on 4 vCPUs (Intel Xeon).", "r²SCAN single point with band energies (8 atoms, 338 k-points, bands at 154 k-points): 9 s on 16 vCPUs (Intel Xeon).", "Together these used 25 vCPU-minutes."]}}